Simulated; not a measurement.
{"property": "core-level binding energies and their shifts (XPS)", "surface": "bare Mo(110)", "species": "TiI4 (titanium tetraiodide), after a reaction on the surface. It is split into I3Ti (bonded to the surface's Mo) and I (bonded to the surface's Mo). Within the adsorbate 1 I–Ti bond opened.", "structure_from": "r²SCAN+rVV10 in our DFT code relaxed it, after a search with a learned potential. That search was for the whole adsorbate and met this product on the way, so other products may lie lower, and the barrier to it wasn't calculated. In that functional it lies at -6.48 eV from the clean slab and the free adsorbate.", "series": ["Core levels of the products of the adsorption of compounds of Ti on bare Mo(110), changing the ligands", "Core levels of the products of the adsorption of the compounds MI4 on bare Mo(110), changing the central atom M", "Core levels of the products of the adsorption of TiI4 on the close-packed faces of bare metals, changing the metal", "Core levels of the products of the adsorption of TiI4 on the metals, nitrides and oxides that meet in selective deposition, changing the surface"], "slab": "The slab was cut from the bulk crystal, with 4 atomic layers. The lowest 2 are held at the bulk's places. Here its cell has 64 Mo, Ti and 4 I in all, on 1.12 nm², which makes 0.89 of the added species per nm².", "definition": "A binding energy is the energy that takes one electron out of that atom's core shell, with the other electrons relaxed and the nuclei held, as in the main line of an X-ray photoelectron spectrum (XPS). It counts from the Fermi level. For a shift from a gas, the clean face's work function is added. A shift is this line less the other, so that a positive one is a higher binding energy. Its initial-state part is the change in the depth of the shell's Kohn–Sham level without a hole, and its final-state part is the rest, which is negative where the hole is better screened. Satellites, multiplets and vibrations are left out.", "method": "Plane-wave PAW DFT in VASP 6.6.1, in r²SCAN, RPBE and PBEsol, all on that one structure, with a cutoff of 450 eV, real-space projectors, Gaussian smearing of 0.15 eV, a Γ-centred 3×3 mesh, and the Coulomb kernel cut off across the vacuum. The PAW files are Mo_sv, Ti_sv and I. Each energy is the difference of two self-consistent total energies, with and without the hole (ΔSCF). The hole is spherical and has no spin, and the rest of the core is frozen. The runs have no spin. The electron goes to the Fermi level. Our own classical correction, for a charge and its mirror image with the calculated dipole, takes out the repulsion of the hole's periodic images. Charges are Bader's, from critic2, and count the hole's own. They're only a rough guide to a shift, since a hole makes its atom's basin swell, and the border between two atoms of one element moves easily. So a species' gain of Bader electrons overstates what the hole draws from the slab, most of all where its atom is bonded to the surface. A bond here is a distance within about 0.4 Å of the sum of two covalent radii.", "scale": "The calculation gives only differences, so each functional is made to match one measured line of each element, which no shift depends on: Ti 2p3/2 at 453.8 eV from the Fermi level in titanium (as given by the X-Ray Data Booklet); I 3d5/2 at 627.56 eV in HI gas (as given by Beach, 1985); Mo 3d5/2 at 227.9 eV from the Fermi level in molybdenum (as given by the X-Ray Data Booklet).", "known_errors": "Our lab check was on faces of metals, clean and with atoms or small molecules. r²SCAN missed 19 measured shifts of the substrate's own top atoms by 0.07 eV on average, or 20% of their mean size (RPBE by 0.06 eV and PBEsol by 0.06 eV), and by 0.1 at most, and had the right sign in 15 of the 15 of 0.2 eV or more. It missed 34 binding energies by 0.20 eV on average, or 0.05% (RPBE by 0.26 eV and PBEsol by 0.27 eV), and by 0.7 at most. In a change of those from one species or surface to another it missed by 0.29 eV, or 23% of the changes' mean size. That met our own marks. It had no case like this one, with such a species on this sort of substrate, so these values' errors may be larger. A transition metal's own line in a compound is less sure: r²SCAN missed 6 measured shifts of Ti, Cr, Fe and Co between gases by 0.45 eV on average, or 18% (HSE06 by 0.30 eV). The scale of Ti is set in a metallic crystal, and carries over to other materials less well. On such scales r²SCAN's binding energies of gases were off from measurements by -0.1 to +0.1 eV for Sn, -1.2 to -0.3 eV for Ti, -1.1 to -0.3 eV for Cr, +0.3 to +0.4 eV for Fe and +0.2 to +0.9 eV for Co (at most 0.3%), and no other element was tested. A distance between such a line and another element's has that error too, and shifts between like compounds should be surer. On the molecules by which we chose the PAW files, r²SCAN's shifts differed on average from those of all-electron PySCF, whose whole core relaxes, by 0.09 eV for Ti (3%; 3 molecules; 0.10 eV in the final-state part alone), 0.05 eV for I (1%; 3 molecules; 0.32 eV in the final-state part alone) and 0.17 eV for Mo (3%; 4 molecules; 0.04 eV in the final-state part alone). In tests on Al, Cu or Ru, a line moved by 0.02 eV on average and 0.07 at most with the holes twice as far apart, at the same coverage (6 holes, in PBEsol); by 0.01 eV on average and 0.02 at most with a finer k-mesh (6 holes, in PBEsol); by 0.04 eV on average and 0.14 at most with a cutoff of 600 eV and exact projectors (6 holes, in r²SCAN). At the top of a tall species the holes' distance moved one by 0.11 eV. No thicker slab of a metal was tested. No shift of a surface species from a free molecule was checked against measurements, and such a one also has the error of the face's vacuum level. The lines are for this coverage, and include the field of the species in the other cells. In three PBEsol tests outside metals, a quarter of the coverage moved a line by 0.14 to 0.37 eV, or 14 to 27% of the species' change to the vacuum level. A line also depends on its structure: bonds 0.02 Å shorter moved one molecule's Hf 4f by 0.22 eV.", "substrate": {"about": "Its own lines are of a hole in a supercell of 64 atoms of the bulk crystal, at the slab's calculated lattice. The scales' crystals have lattices of their own, so even a pure metal's line can differ a little from the one that sets its scale.", "binding_energy_eV": {"Mo 3d5/2": {"r²SCAN": 227.9, "RPBE": 227.9, "PBEsol": 227.9}}, "clean_face's_work_function_eV": {"r²SCAN": 4.63, "RPBE": 4.45, "PBEsol": 4.74}, "work_function_with_the_species_in_r²SCAN_eV": 3.66}, "lines": [{"line": "Ti 2p3/2", "atom": "Ti1", "which_is": "Ti in I3Ti, bonded to 3 I, and to 4 Mo of the surface", "atoms_like_it_with_itself": 1, "bond_lengths_ang": {"I": [2.82, 3.01, 3.12], "surface Mo": [2.54, 2.57, 2.67, 3.42]}, "height_over_the_clean_face's_outermost_heavy_atom_ang": 2.0, "doubt": "So cases with and without spin compare poorly.", "binding_energy_eV": {"RPBE": 453.73, "PBEsol": 453.74}, "shifts": [{"from": "free TiI4's Ti bonded to 4 I", "eV": {"RPBE": -4.6, "PBEsol": -4.33}, "initial-state_part_in_r²SCAN_eV": -2.12, "final-state_part_in_r²SCAN_eV": -2.7}], "in_r²SCAN": {"bader_charge_without_and_with_the_hole_e": [1.05, 0.69], "species'_gain_of_bader_electrons_with_the_hole": 1.27, "correction_for_the_hole's_images_already_included_eV": 0.0}}, {"line": "I 3d5/2", "atom": "I2", "which_is": "I, bonded to 3 Mo of the surface", "atoms_like_it_with_itself": 1, "bond_lengths_ang": {"surface Mo": [2.84, 2.86, 2.88]}, "height_over_the_clean_face's_outermost_heavy_atom_ang": 2.3, "binding_energy_eV": {"r²SCAN": 620.2, "RPBE": 620.23, "PBEsol": 620.22}, "shifts": [{"from": "free TiI4's I bonded to Ti", "eV": {"r²SCAN": -1.32, "RPBE": -1.4, "PBEsol": -1.22}, "initial-state_part_in_r²SCAN_eV": 0.95, "final-state_part_in_r²SCAN_eV": -2.27}], "in_r²SCAN": {"bader_charge_without_and_with_the_hole_e": [-0.48, -0.1], "species'_gain_of_bader_electrons_with_the_hole": 0.68, "correction_for_the_hole's_images_already_included_eV": 0.0}}, {"line": "I 3d5/2", "atom": "I3", "which_is": "I in I3Ti, bonded to Ti, and to 3 Mo of the surface", "atoms_like_it_with_itself": 3, "bond_lengths_ang": {"Ti": [3.12], "surface Mo": [2.87, 2.9, 2.95]}, "height_over_the_clean_face's_outermost_heavy_atom_ang": 2.4, "binding_energy_eV": {"r²SCAN": 620.51, "RPBE": 620.51, "PBEsol": 620.49}, "shifts": [{"from": "free TiI4's I bonded to Ti", "eV": {"r²SCAN": -1.01, "RPBE": -1.12, "PBEsol": -0.94}, "initial-state_part_in_r²SCAN_eV": 1.3, "final-state_part_in_r²SCAN_eV": -2.31}], "in_r²SCAN": {"bader_charge_without_and_with_the_hole_e": [-0.53, -0.15], "species'_gain_of_bader_electrons_with_the_hole": 0.72, "range_of_the_like_atoms'_initial-state_shifts_from_this_one_eV": [-0.17, 0.07], "correction_for_the_hole's_images_already_included_eV": 0.0}}, {"line": "Mo 3d5/2", "atom": "Mo4", "which_is": "surface Mo bonded to 10 Mo, and to Ti and I of the species", "atoms_like_it_with_itself": 4, "bond_lengths_ang": {"Mo": "2.65 to 3.17", "species Ti": [2.57], "species I": [2.81]}, "height_over_the_clean_face's_outermost_heavy_atom_ang": 0.0, "binding_energy_eV": {"r²SCAN": 227.56, "RPBE": 227.57, "PBEsol": 227.57}, "shifts": [{"from": "the substrate's own line", "eV": {"r²SCAN": -0.34, "RPBE": -0.33, "PBEsol": -0.33}, "initial-state_part_in_r²SCAN_eV": -0.31, "final-state_part_in_r²SCAN_eV": -0.03}], "in_r²SCAN": {"bader_charge_without_and_with_the_hole_e": [-0.01, -0.46], "range_of_the_like_atoms'_initial-state_shifts_from_this_one_eV": [-0.01, 0.25], "correction_for_the_hole's_images_already_included_eV": 0.0}}, {"line": "Mo 3d5/2", "atom": "Mo5", "which_is": "surface Mo bonded to 10 Mo, and to I of the species", "atoms_like_it_with_itself": 8, "bond_lengths_ang": {"Mo": "2.63 to 3.17", "species I": [3.12]}, "height_over_the_clean_face's_outermost_heavy_atom_ang": 0.0, "binding_energy_eV": {"r²SCAN": 227.69, "RPBE": 227.68, "PBEsol": 227.69}, "shifts": [{"from": "the substrate's own line", "eV": {"r²SCAN": -0.21, "RPBE": -0.22, "PBEsol": -0.21}, "initial-state_part_in_r²SCAN_eV": -0.09, "final-state_part_in_r²SCAN_eV": -0.12}], "in_r²SCAN": {"bader_charge_without_and_with_the_hole_e": [0.02, -0.4], "range_of_the_like_atoms'_initial-state_shifts_from_this_one_eV": [-0.02, 0.04], "correction_for_the_hole's_images_already_included_eV": 0.0}}], "agreement_of_the_functionals": {"shifts_whose_sign_they_agree_on": 5, "shifts_whose_sign_they_disagree_on": 0, "their_mean_span": "0.17 eV, or 11% of the shifts' mean size"}, "clean_face's_top_atoms'_binding_energies_in_r²SCAN_eV": ["Mo bonded to 10 Mo, 0.0 Å deep: 227.71", "Mo bonded to 14 Mo, 2.1 Å deep: 228.03"], "structure": {"about": "In Å, with z along the outward normal. The atoms with lines are numbered, and the rest of the species and the slab's nearest atoms follow.", "cell_ang": [[10.891, 0.0, 0.0], [-3.63, 10.268, 0.0], [0.0, 0.0, 20.0]], "atoms": ["Ti1 0.00 0.00 0.00", "I2 -1.03 -5.29 0.33", "I3 0.75 3.00 0.38", "Mo4 1.22 -1.10 -1.98", "Mo5 2.22 -3.68 -1.96", "I -2.77 -0.19 0.46", "I 2.38 -1.77 0.50", "Mo 0.39 1.49 -2.02", "Mo -0.61 4.09 -1.93", "Mo -1.43 -1.14 -1.94", "Mo 3.08 -2.39 -4.13", "Mo 1.26 -4.96 -4.12", "Mo 0.34 -2.39 -4.16", "Mo 4.91 -3.69 -2.01", "Mo 2.18 0.19 -4.15", "Mo -0.56 -3.67 -2.00", "Mo 4.00 -1.12 -1.94", "Mo -2.39 -6.25 -1.97", "Mo 0.41 -6.29 -1.93", "Mo 2.19 4.02 -1.99", "Mo -4.20 -1.09 -1.97", "Mo -2.39 1.46 -1.97", "Mo 3.98 -4.96 -4.12", "Mo -0.56 0.16 -4.16", "Mo 3.13 1.44 -2.02"]}, "run_times": ["the ground state of a slab in VASP, in PBEsol and then RPBE and then r²SCAN (69 atoms): 2,210 s on 16 vCPUs (Intel Xeon).", "a core hole of a slab in VASP, in PBEsol and then RPBE and then r²SCAN, 5 runs (69 atoms): 3,671 to 4,731 s each on 16 vCPUs (AMD EPYC)."]}